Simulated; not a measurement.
{"material": "amorphous Si₆₆Mg₃₄ oxide", "family": "silicate glasses and oxynitrides", "design": {"base": "Si", "second": "Mg", "second_percent": 34, "third": null, "third_percent": 0, "fourth": null, "fourth_percent": 0, "nitrogen": 0}, "nominal_atomic_percent": {"Mg": 12.78, "O": 62.41, "Si": 24.81}, "method": "One cell of this glass, which learned potentials quenched from the melt and DFT then relaxed. One cell's values scatter about the glass's. Springs kept the hot anions from pairing. So fast a quench leaves more disorder than a real glass has, and the composition may really crystallise or unmix. VASP then calculated the cells in r²SCAN+rVV10 at one k-point, without spin. A learned potential proposes how the ions follow a strain or a field, and directions in which it slides are pinned. That can leave one cell's modulus a fifth too high. The moduli are Voigt's averages, an upper bound. Neighbours are counted within 1.32 times the cation's usual distance to its three nearest anions, and their means are over the cations. The mean bond length averages each kind of bond's median. The formation energy is from the elements' crystals and molecules, with no correction. The electrons' responses are plain r²SCAN's. The spectrum is of independent electrons on a finer mesh, with the empty bands raised by HSE06's shift. Tauc's line is fitted where α is 30,000 to 200,000 per cm, and no gap is given where it ends well below the cells' lowest transitions. The index is at 633 nm, from ε∞ in a finite field, with that spectrum's dispersion.", "check_against_measurements": {"summary": "Against measurements on dense films and bulk glasses of oxides and oxynitrides, this method's mean error, and its root-mean-square error in a change, were: density 1% low and 5% (45 cases); Young's modulus 18% low and 21% (29 cases); index 1% high and 3% (34 cases); dielectric constant κ 3% low and 37% (76 cases); Tauc gap 13% low and 23% (31 cases, and 1 with no value). Over amorphous materials of all sorts, they were 1% high and 2% for 50 bond lengths, and 1% high and 13% for 53 coordination numbers. No formation energy or thermal conductivity was compared.", "properties": {"density": {"bar": "met", "least_change_taken_as_resolved": "12%"}, "Young's modulus": {"bar": "missed, with an error in a change of 21% (23% among films), against a bar of 11% and 64% for predicting no change", "least_change_taken_as_resolved": "26%"}, "refractive index": {"bar": "missed, with an error in a change of 4.1% among films, against a bar of 3.5% and 19% for predicting no change", "least_change_taken_as_resolved": "7%"}, "dielectric constant κ": {"bar": "missed, with an error in a change of 37% (45% among films), against a bar of 15% and 90% for predicting no change", "least_change_taken_as_resolved": "45%"}, "Tauc gap": {"bar": "missed, with an error in a change of 23%, against a bar of 9% and 39% for predicting no change", "least_change_taken_as_resolved": "26%"}, "mean bond length": {"bar": "missed, with an error in a change of 2.7% among films, against a bar of 2% and 22% for predicting no change", "least_change_taken_as_resolved": "4%"}, "mean coordination number": {"bar": "missed, with an error in a change of 13% (15% among films), against a bar of 10% and 69% for predicting no change", "least_change_taken_as_resolved": "17%"}}}, "atoms_in_the_cell": {"Mg": 13, "O": 63, "Si": 25}, "density_g_per_cm3": 2.633, "youngs_modulus_gpa": 95.147, "mean_coordination": 4.237, "mean_bond_length_angstrom": 1.779, "formation_energy_ev_per_atom": -2.966, "static_dielectric_constant": 5.764, "refractive_index": 1.556, "tauc_gap_ev": 6.362, "bulk_modulus_gpa": 63.602, "shear_modulus_gpa": 38.038, "electronic_dielectric_constant": 2.392, "hse06_gap_between_levels_at_gamma_ev": 5.901, "failures": [], "structure_from_the_learned_potential": {"cubic_cell_side_angstrom": 10.872, "positions_angstrom": {"Mg": [[8.862, 9.496, 4.559], [7.072, 3.446, 10.86], [7.424, 9.066, 10.624], [10.41, 8.522, 1.605], [1.938, 7.805, 10.448], [6.882, 8.382, 7.889], [0.401, 0.053, 4.098], [1.879, 6.19, 2.629], [6.944, 7.84, 2.295], [4.864, 5.333, 0.556], [5.661, 5.858, 3.843], [6.273, 10.593, 2.104], [2.66, 5.139, 5.176]], "O": [[0.105, 3.96, 6.154], [5.105, 6.826, 2.128], [4.616, 5.511, 5.444], [5.36, 3.496, 1.095], [3.221, 5.446, 7.465], [0.362, 9.061, 10.719], [9.459, 0.371, 3.481], [5.123, 7.958, 4.723], [1.744, 0.343, 9.979], [8.785, 1.0, 7.54], [6.926, 3.663, 6.305], [3.588, 2.989, 3.187], [9.61, 5.626, 4.759], [7.409, 8.773, 6.007], [2.381, 3.062, 5.499], [2.96, 5.042, 1.483], [3.76, 0.902, 7.245], [1.93, 3.221, 8.019], [4.235, 7.017, 10.545], [9.502, 5.767, 10.439], [4.81, 7.6, 7.382], [1.184, 1.684, 3.486], [9.862, 3.143, 3.841], [1.122, 4.873, 3.913], [5.692, 9.018, 0.97], [0.481, 1.426, 6.747], [0.622, 4.312, 0.453], [8.595, 2.102, 1.723], [7.498, 7.404, 9.413], [2.974, 8.419, 1.283], [2.668, 7.0, 4.269], [3.074, 4.464, 9.942], [4.694, 3.41, 8.058], [0.69, 6.82, 1.095], [5.562, 1.338, 2.581], [6.152, 1.081, 8.218], [4.187, 1.037, 9.993], [5.378, 10.389, 5.592], [10.236, 0.58, 0.102], [10.227, 10.242, 5.802], [7.958, 10.449, 1.078], [7.224, 3.548, 8.972], [7.932, 1.464, 10.166], [7.575, 9.987, 8.951], [3.065, 8.931, 6.151], [7.46, 6.434, 3.517], [6.943, 5.412, 0.266], [6.014, 5.54, 7.732], [3.054, 0.11, 1.407], [0.978, 9.623, 2.647], [9.652, 5.512, 2.187], [10.666, 10.413, 8.488], [3.167, 0.759, 4.722], [3.458, 9.434, 3.53], [7.673, 1.966, 4.363], [5.984, 3.802, 3.664], [9.571, 7.973, 3.383], [5.226, 2.081, 5.429], [2.39, 8.25, 8.649], [6.942, 9.445, 3.578], [2.447, 2.464, 0.566], [8.324, 7.681, 0.894], [4.606, 9.751, 8.448]], "Si": [[3.569, 8.667, 7.722], [2.239, 4.055, 0.453], [1.179, 2.854, 6.635], [3.253, 4.074, 8.386], [8.02, 6.488, 10.622], [6.288, 3.928, 7.801], [6.219, 9.146, 5.005], [4.704, 6.034, 6.959], [7.663, 0.697, 8.69], [10.527, 5.577, 0.809], [5.098, 2.834, 2.536], [2.85, 1.001, 0.062], [10.222, 0.287, 7.122], [8.743, 0.887, 0.609], [9.061, 6.421, 3.458], [2.518, 9.703, 2.24], [4.389, 0.773, 5.752], [4.533, 7.86, 0.977], [0.295, 10.493, 10.019], [8.958, 1.89, 3.365], [10.616, 4.367, 4.594], [3.493, 8.306, 4.699], [6.513, 2.892, 4.962], [2.55, 2.134, 4.085], [4.666, 0.509, 8.535]]}}, "structure_relaxed_by_dft": {"cubic_cell_side_angstrom": 10.851, "positions_angstrom": {"Mg": [[8.85, 9.477, 4.543], [7.058, 3.429, 10.837], [7.406, 9.044, 10.596], [10.39, 8.517, 1.613], [1.911, 7.777, 10.433], [6.902, 8.351, 7.861], [0.403, 0.055, 4.088], [1.874, 6.188, 2.633], [6.919, 7.824, 2.288], [4.855, 5.316, 0.539], [5.644, 5.851, 3.831], [6.263, 10.569, 2.092], [2.65, 5.132, 5.169]], "O": [[0.104, 3.947, 6.155], [5.091, 6.811, 2.119], [4.604, 5.492, 5.432], [5.342, 3.48, 1.076], [3.219, 5.443, 7.461], [0.351, 9.049, 10.715], [9.443, 0.363, 3.455], [5.122, 7.933, 4.722], [1.753, 0.338, 9.958], [8.772, 1.005, 7.52], [6.928, 3.654, 6.282], [3.58, 2.991, 3.179], [9.585, 5.618, 4.766], [7.405, 8.761, 5.994], [2.378, 3.057, 5.491], [2.959, 5.042, 1.495], [3.735, 0.914, 7.228], [1.938, 3.213, 8.018], [4.226, 6.997, 10.505], [9.483, 5.743, 10.423], [4.801, 7.594, 7.375], [1.162, 1.695, 3.466], [9.829, 3.141, 3.842], [1.117, 4.865, 3.91], [5.676, 9.002, 0.964], [0.494, 1.415, 6.744], [0.624, 4.3, 0.454], [8.576, 2.106, 1.712], [7.494, 7.387, 9.392], [2.957, 8.392, 1.277], [2.666, 6.984, 4.264], [3.087, 4.45, 9.939], [4.704, 3.412, 8.048], [0.679, 6.81, 1.104], [5.548, 1.33, 2.575], [6.136, 1.086, 8.181], [4.194, 1.053, 9.978], [5.36, 10.37, 5.59], [10.223, 0.606, 0.087], [10.208, 10.224, 5.781], [7.951, 10.42, 1.07], [7.24, 3.549, 8.951], [7.896, 1.458, 10.144], [7.555, 9.965, 8.923], [3.058, 8.917, 6.143], [7.439, 6.43, 3.514], [6.923, 5.394, 0.267], [6.019, 5.541, 7.707], [3.067, 0.103, 1.405], [0.985, 9.603, 2.656], [9.626, 5.49, 2.194], [10.642, 10.38, 8.471], [3.14, 0.755, 4.702], [3.476, 9.413, 3.52], [7.652, 1.943, 4.351], [5.978, 3.795, 3.643], [9.562, 7.957, 3.378], [5.202, 2.085, 5.411], [2.362, 8.229, 8.639], [6.927, 9.429, 3.565], [2.443, 2.456, 0.58], [8.303, 7.662, 0.897], [4.571, 9.744, 8.446]], "Si": [[3.549, 8.649, 7.72], [2.241, 4.046, 0.466], [1.183, 2.847, 6.636], [3.259, 4.07, 8.38], [8.005, 6.466, 10.602], [6.301, 3.928, 7.779], [6.208, 9.134, 4.997], [4.701, 6.028, 6.944], [7.643, 0.7, 8.662], [10.502, 5.559, 0.817], [5.085, 2.828, 2.522], [2.855, 1.001, 0.068], [10.206, 0.283, 7.106], [8.726, 0.888, 0.601], [9.041, 6.407, 3.46], [2.524, 9.679, 2.239], [4.365, 0.776, 5.733], [4.517, 7.84, 0.963], [0.298, 10.475, 9.999], [8.939, 1.885, 3.353], [10.591, 4.358, 4.597], [3.493, 8.289, 4.694], [6.499, 2.883, 4.943], [2.531, 2.139, 4.068], [4.649, 0.521, 8.513]]}}, "run_times": ["melt and quench on the learned potential PET-MAD-S 1.6 (with VASP's single points, to correct its pressure), 6 runs (99 to 101 atoms): 6,175 to 10,473 s each on 4 vCPUs (AMD EPYC).", "r²SCAN+rVV10 relaxation in VASP, 6 runs (99 to 101 atoms): 248 to 374 s each on 16 vCPUs (AMD EPYC, Intel Xeon).", "r²SCAN response to a field in VASP, 4 runs (101 atoms): 631 to 1,437 s each on 16 vCPUs (AMD EPYC, Intel Xeon).", "r²SCAN response to a field in VASP (again, by damped steps, as the Born charges had missed their sum rule), 2 runs (101 atoms): 1,213 to 1,295 s each on 16 vCPUs (AMD EPYC).", "r²SCAN+rVV10 force constants in VASP, 4 runs (101 atoms): 391 to 646 s each on 16 vCPUs (AMD EPYC, Intel Xeon).", "r²SCAN+rVV10 elastic constants in VASP, 5 runs (99 to 101 atoms): 502 to 1,033 s each on 16 vCPUs (AMD EPYC, Intel Xeon).", "HSE06 levels in VASP, 4 runs (101 atoms): 120 to 162 s each on 16 vCPUs (AMD EPYC).", "r²SCAN optical spectrum in VASP, 4 runs (101 atoms): 296 to 550 s each on 16 vCPUs (AMD EPYC).", "r²SCAN+rVV10 elastic constants in VASP, with no result: 923 s on 16 vCPUs (AMD EPYC)."]}